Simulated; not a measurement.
{"series": "recombinative desorption, as the site's atoms change (reaction: H* + H* → H₂(g); crystal: Si; face: (001)-2×1 with rebonded SB steps; cover of the other sites: none; site: two neighbouring rebonded atoms at a step's foot)", "what_changes": "the site's atoms", "about": "These values are gathered from the members' own records, and the series may have further members that aren't given here. A pair of members is compared in the methods that have both. The methods disagree on it if two put it in opposite orders, each by more than any stated margin, and it's otherwise too close to tell if one is within that margin. Signs are counted likewise. A percentage is null where the mean size is within the margin. Agreement between methods doesn't show that they're right.", "quantities": [{"quantity": "the barrier from the lowest earlier minimum on the surface to the saddle, in eV", "methods_and_checks": ["Plane-wave PAW DFT on slabs in the DFT code, with no zero-point terms. A learned potential proposed the structures, r²SCAN+rVV10 converged them, and any other method is a single point on those. This sort of step missed our check against measurements. Against 6 measured barriers to the desorption of H₂ from Si, Ge and diamond, and of HCl and HBr from Ge, with zero-point terms added and the lowest of our mechanisms for each, r²SCAN+rVV10 was off by 0.33 eV on average (15% of their mean size), and too high in 4. On the same structures the error was 0.34 eV (15%) in HSE06-D3(BJ), 0.43 eV (19%) in rev-vdW-DF2, 0.49 eV (21%) in RPBE. Of 8 differences over 0.3 eV between those cases, r²SCAN+rVV10 had the right sign in 8, and was off by 0.63 eV (39%) on average. Most of the references rest on desorption peaks with an assumed prefactor, and are uncertain by about 15%. The largest misses, on diamond, are each for one mechanism. RPBE has no dispersion term, so can put a state that dispersion binds, as it does a large adsorbed molecule, far too high. The methods' agreement is therefore also counted without it."], "members": [{"member": "at two neighbouring rebonded atoms at a step's foot (Ge–H and Ge–H)", "note": "Its own record lists a doubt.", "r²SCAN+rVV10": 1.54, "HSE06-D3(BJ)": 1.6, "rev-vdW-DF2": 1.3, "RPBE": 1.36}, {"member": "at two neighbouring rebonded atoms at a step's foot (Si–H and Ge–H)", "note": "Its own record lists a doubt.", "r²SCAN+rVV10": 1.85, "HSE06-D3(BJ)": 1.83, "rev-vdW-DF2": 1.58, "RPBE": 1.62}, {"member": "at two neighbouring rebonded atoms at a step's foot (Si–H and Si–H)", "note": "The path rises with no saddle."}], "agreement": {"margin": 0.03, "all methods but RPBE": {"on_each_member's_sign": {"agree": 2, "disagree": 0}, "on_each_pair's_order": {"agree": 1, "disagree": 0}}, "all methods": {"on_each_member's_sign": {"agree": 2, "disagree": 0}, "on_each_pair's_order": {"agree": 1, "disagree": 0}}, "HSE06-D3(BJ) against r²SCAN+rVV10": {"on_each_member's_sign": {"agree": 2, "disagree": 0}, "on_each_pair's_order": {"agree": 1, "disagree": 0}, "mean_difference": 0.02, "mean_absolute_difference_as_percent_of_the_mean_size": 2.4, "mean_absolute_difference_in_changes_between_members_as_percent_of_their_mean_size": 25.8}, "rev-vdW-DF2 against r²SCAN+rVV10": {"on_each_member's_sign": {"agree": 2, "disagree": 0}, "on_each_pair's_order": {"agree": 1, "disagree": 0}, "mean_difference": -0.255, "mean_absolute_difference_as_percent_of_the_mean_size": 15.0, "mean_absolute_difference_in_changes_between_members_as_percent_of_their_mean_size": 9.7}, "RPBE against r²SCAN+rVV10": {"on_each_member's_sign": {"agree": 2, "disagree": 0}, "on_each_pair's_order": {"agree": 1, "disagree": 0}, "mean_difference": -0.205, "mean_absolute_difference_as_percent_of_the_mean_size": 12.1, "mean_absolute_difference_in_changes_between_members_as_percent_of_their_mean_size": 16.1}}}, {"quantity": "the largest rise on the whole way from the reactants to the products, any desorption included, in eV", "methods_and_checks": ["Plane-wave PAW DFT on slabs in the DFT code, with no zero-point terms. A learned potential proposed the structures, r²SCAN+rVV10 converged them, and any other method is a single point on those. This sort of step missed our check against measurements. Against 6 measured barriers to the desorption of H₂ from Si, Ge and diamond, and of HCl and HBr from Ge, with zero-point terms added and the lowest of our mechanisms for each, r²SCAN+rVV10 was off by 0.33 eV on average (15% of their mean size), and too high in 4. On the same structures the error was 0.34 eV (15%) in HSE06-D3(BJ), 0.43 eV (19%) in rev-vdW-DF2, 0.49 eV (21%) in RPBE. Of 8 differences over 0.3 eV between those cases, r²SCAN+rVV10 had the right sign in 8, and was off by 0.63 eV (39%) on average. Most of the references rest on desorption peaks with an assumed prefactor, and are uncertain by about 15%. The largest misses, on diamond, are each for one mechanism. RPBE has no dispersion term, so can put a state that dispersion binds, as it does a large adsorbed molecule, far too high. The methods' agreement is therefore also counted without it."], "members": [{"member": "at two neighbouring rebonded atoms at a step's foot (Ge–H and Ge–H)", "note": "Its own record lists a doubt.", "r²SCAN+rVV10": 1.54, "HSE06-D3(BJ)": 1.6, "rev-vdW-DF2": 1.3, "RPBE": 1.36}, {"member": "at two neighbouring rebonded atoms at a step's foot (Si–H and Ge–H)", "note": "Its own record lists a doubt.", "r²SCAN+rVV10": 1.85, "HSE06-D3(BJ)": 1.83, "rev-vdW-DF2": 1.58, "RPBE": 1.62}, {"member": "at two neighbouring rebonded atoms at a step's foot (Si–H and Si–H)", "note": "Other bonds changed too, so its value isn't this step's."}], "agreement": {"margin": 0.03, "all methods but RPBE": {"on_each_member's_sign": {"agree": 2, "disagree": 0}, "on_each_pair's_order": {"agree": 1, "disagree": 0}}, "all methods": {"on_each_member's_sign": {"agree": 2, "disagree": 0}, "on_each_pair's_order": {"agree": 1, "disagree": 0}}, "HSE06-D3(BJ) against r²SCAN+rVV10": {"on_each_member's_sign": {"agree": 2, "disagree": 0}, "on_each_pair's_order": {"agree": 1, "disagree": 0}, "mean_difference": 0.02, "mean_absolute_difference_as_percent_of_the_mean_size": 2.4, "mean_absolute_difference_in_changes_between_members_as_percent_of_their_mean_size": 25.8}, "rev-vdW-DF2 against r²SCAN+rVV10": {"on_each_member's_sign": {"agree": 2, "disagree": 0}, "on_each_pair's_order": {"agree": 1, "disagree": 0}, "mean_difference": -0.255, "mean_absolute_difference_as_percent_of_the_mean_size": 15.0, "mean_absolute_difference_in_changes_between_members_as_percent_of_their_mean_size": 9.7}, "RPBE against r²SCAN+rVV10": {"on_each_member's_sign": {"agree": 2, "disagree": 0}, "on_each_pair's_order": {"agree": 1, "disagree": 0}, "mean_difference": -0.205, "mean_absolute_difference_as_percent_of_the_mean_size": 12.1, "mean_absolute_difference_in_changes_between_members_as_percent_of_their_mean_size": 16.1}}}, {"quantity": "the reaction energy, in eV", "methods_and_checks": ["Plane-wave PAW DFT on slabs in the DFT code, with no zero-point terms. A learned potential proposed the structures, r²SCAN+rVV10 converged them, and any other method is a single point on those. This sort of step missed our check against measurements. Against 6 measured barriers to the desorption of H₂ from Si, Ge and diamond, and of HCl and HBr from Ge, with zero-point terms added and the lowest of our mechanisms for each, r²SCAN+rVV10 was off by 0.33 eV on average (15% of their mean size), and too high in 4. On the same structures the error was 0.34 eV (15%) in HSE06-D3(BJ), 0.43 eV (19%) in rev-vdW-DF2, 0.49 eV (21%) in RPBE. Of 8 differences over 0.3 eV between those cases, r²SCAN+rVV10 had the right sign in 8, and was off by 0.63 eV (39%) on average. Most of the references rest on desorption peaks with an assumed prefactor, and are uncertain by about 15%. The largest misses, on diamond, are each for one mechanism. RPBE has no dispersion term, so can put a state that dispersion binds, as it does a large adsorbed molecule, far too high. The methods' agreement is therefore also counted without it."], "members": [{"member": "at two neighbouring rebonded atoms at a step's foot (Ge–H and Ge–H)", "note": "Its own record lists a doubt.", "r²SCAN+rVV10": 1.46, "HSE06-D3(BJ)": 1.44, "rev-vdW-DF2": 1.08, "RPBE": 0.93}, {"member": "at two neighbouring rebonded atoms at a step's foot (Si–H and Ge–H)", "note": "Its own record lists a doubt.", "r²SCAN+rVV10": 1.78, "HSE06-D3(BJ)": 1.76, "rev-vdW-DF2": 1.43, "RPBE": 1.29}, {"member": "at two neighbouring rebonded atoms at a step's foot (Si–H and Si–H)", "note": "Other bonds changed too, so its value isn't this step's."}], "agreement": {"margin": 0.03, "all methods but RPBE": {"on_each_member's_sign": {"agree": 2, "disagree": 0}, "on_each_pair's_order": {"agree": 1, "disagree": 0}}, "all methods": {"on_each_member's_sign": {"agree": 2, "disagree": 0}, "on_each_pair's_order": {"agree": 1, "disagree": 0}}, "HSE06-D3(BJ) against r²SCAN+rVV10": {"on_each_member's_sign": {"agree": 2, "disagree": 0}, "on_each_pair's_order": {"agree": 1, "disagree": 0}, "mean_difference": -0.02, "mean_absolute_difference_as_percent_of_the_mean_size": 1.2, "mean_absolute_difference_in_changes_between_members_as_percent_of_their_mean_size": 0.0}, "rev-vdW-DF2 against r²SCAN+rVV10": {"on_each_member's_sign": {"agree": 2, "disagree": 0}, "on_each_pair's_order": {"agree": 1, "disagree": 0}, "mean_difference": -0.365, "mean_absolute_difference_as_percent_of_the_mean_size": 22.5, "mean_absolute_difference_in_changes_between_members_as_percent_of_their_mean_size": 9.4}, "RPBE against r²SCAN+rVV10": {"on_each_member's_sign": {"agree": 2, "disagree": 0}, "on_each_pair's_order": {"agree": 1, "disagree": 0}, "mean_difference": -0.51, "mean_absolute_difference_as_percent_of_the_mean_size": 31.5, "mean_absolute_difference_in_changes_between_members_as_percent_of_their_mean_size": 12.5}}}]}